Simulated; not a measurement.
{"formula": "CrPO4", "space_group": "Imma", "property": "lattice thermal conductivity", "of": {"temperature_K": 600}, "method": {"name": "the phonons' Boltzmann equation with three-phonon, four-phonon and isotope scattering but none by spins, and wave-like tunnelling between branches, on forces from r²SCAN+U", "program": "The DFT code, phono3py 4.13 and FourPhonon 1.3, with our own scripts for the force constants", "known_error": "Our test against measurement left out runs that failed such a check."}, "notes": ["The forces are those of the antiferromagnetic state that was calculated, at 0 K. Heat that the spins carry is left out, and so is their scattering of phonons. That scattering would lower the lattice's part, above all where the spins are disordered. In our test at 300 K, MnF₂, MnO and MnTe, and NiO and Fe₂O₃ with a U, came out at 0.7 to 1.4 times their measured conductivities, but Cr₂O₃ at 3.4 times.", "An element's sites are numbered in the order in which the structure lists them.", "Wavevectors q are in the reciprocal axes of the conventional cell. After ≡ comes the shortest equivalent one.", "The remaining notes are on the crystal's structure and ground state.", "In our tests on oxides, the gap in r²SCAN with a U missed measured ones by 0.5 eV on average, and was about as often too wide as too narrow.", "r²SCAN+U can choose the wrong magnetic order, or give one to a crystal that really has none."], "caution": "Some of these results are doubtful; see the notes after them.", "values": {"conductivity_W_per_m_K": null}, "structure": {"cell": {"a": 10.451, "b": 12.935, "c": 6.316}, "sites": [["Cr", "4a", 0, 0, 0], ["Cr", "8g", 0.25, 0.1343, 0.25], ["P", "4e", 0, 0.25, 0.0823], ["P", "8g", 0.25, 0.5732, 0.25], ["O", "8h", 0, 0.1506, 0.9563], ["O", "8i", 0.1223, 0.25, 0.2271], ["O", "16j", 0.1389, 0.0096, 0.2151], ["O", "16j", 0.224, 0.1362, 0.5557]], "relaxed_in": "r²SCAN+U (U = 1 eV on Cr)", "starting_structure": "a measured one from the Crystallography Open Database"}, "ground_state": {"method": "r²SCAN+U", "program": "dft", "energy_above_hull_meV_per_atom": 0, "magnetic_order": "antiferromagnetic"}, "notes_on_the_results": {"notes": ["The conductivity isn't settled, since the mesh of phonons is too coarse for it.", "The solution itself came to 8.72 W/(m K), as a mean over directions. That and the figures below may be far off, and count as no values. The force constants were fitted to the forces in 20 randomly displaced supercells, with Born charges found by perturbation theory with PBEsol+U, on the crystal as relaxed in that, with a U of 2.8 eV on Cr.", "By direction, the solution came to 6.44 W/(m K) along a, 8.64 along b and 11.1 along c.", "The heat capacity is 2.99 MJ/(m³ K). In displacements as large as classical thermal motion's, the cubic forces are 18% of the harmonic ones. The strongest bonds set that figure, which says little of a loosely held atom. Over all the modes, most of which carry little heat, the phonons' widths are on average 1.6% of their frequencies. Four-phonon collisions make 9% of the scattering of those that carry the heat.", "Half of the heat is carried by phonons below 85 cm⁻¹, and nine tenths below 233, in a spectrum that reaches 1282 and whose widest gap runs from 712 to 830. Half is carried by free paths of over 51 nm, in modes that hold 0.65% of the heat capacity. Half is carried by phonons that are faster than 4.1 km/s, and half by those that live longer than 11 ps. These medians follow whichever modes still carry the heat, so more scattering can raise them.", "By frequency, in steps of 50 cm⁻¹ from zero, the shares of the heat are 15, 49, 15, 8, 3, 3 and 1%, with 5% above 350. By branch, counted from the lowest at each wavevector, the first 6 carry 26, 23, 21, 6, 3 and 2%, and the other 102 together 20%.", "These are the 8 modes with the largest shares of the heat on this mesh of 126 wavevectors, each with its number of equivalent wavevectors, its frequency, speed and lifetime, and their joint share: branch 3 at q = (0, 1/3, 1/7), ×4, 87 cm⁻¹, 7.1 km/s, 14 ps, 4.0%; branch 1 at q = (0, 1/3, 0), ×2, 33 cm⁻¹, 3.7 km/s, 85 ps, 3.8%; branch 1 at q = (0, 0, 1/7), ×2, 30 cm⁻¹, 4.3 km/s, 75 ps, 3.7%; branch 3 at q = (0, 0, 1/7), ×2, 68 cm⁻¹, 8.1 km/s, 19 ps, 3.4%; branch 3 at q = (0, 1/3, 0), ×2, 72 cm⁻¹, 7.9 km/s, 16 ps, 3.4%; branch 2 at q = (1/3, 1/3, 1/7), ×8, 79 cm⁻¹, 4.8 km/s, 11 ps, 2.8%; branch 3 at q = (1/3, 0, 0), ×2, 82 cm⁻¹, 7.0 km/s, 13 ps, 2.7%; branch 2 at q = (0, 1/3, 0), ×2, 39 cm⁻¹, 4.4 km/s, 42 ps, 2.7%. The modes nearest Γ also stand for the longer waves that the mesh misses, so their shares, and those of the lowest frequencies, depend on the mesh.", "It would be 11% higher without four-phonon scattering, the same with one isotope of each element, and the same by relaxation times. Tunnelling between modes gives 7% of it, or 0.60 W/(m K), which is left out of the shares of the heat above. Our own correction for the longest sound waves, which phono3py's mesh samples poorly, gives 17% of the conductivity. In grains of 100 nm, whose walls scatter every phonon, it is 5.72 W/(m K), or 66% as much. That includes 0.61 W/(m K) of tunnelling, which was calculated again with the walls' scattering added to the modes' widths. Of the heat in those grains, tunnelling aside, half is carried below 101 cm⁻¹ and nine tenths below 293, and the lowest three branches carry 56%. With tunnelling, the conductivity within such a grain is 4.20 W/(m K) along a, 5.38 along b and 7.59 along c. Tunnelling isn't calculated again for the mean values without four-phonon scattering and with one isotope of each element, but is held at 0.60 W/(m K).", "By the fitted force constants, the lowest optical mode at Γ is 97 cm⁻¹, moving the atoms mostly along c, with 45% of its kinetic energy on O (27% on O4 and 18% on O3), 33% on Cr (33% on Cr2) and 22% on P (22% on P2); and the lowest mode of the waves that double the cell, at the zone-boundary point q = (0, 0, 1) ≡ (0, 1, 0), is 73 cm⁻¹, moving the atoms mostly along c, with 42% of its kinetic energy on Cr (27% on Cr2 and 15% on Cr1), 41% on O (19% on O4 and 18% on O3) and 17% on P (17% on P2). A mode can be low because its atoms are heavy, so these shares needn't show which atom is held most loosely.", "A separate calculation of its harmonic spectrum, by frozen waves, found no imaginary mode at its own wavevectors."]}, "run_times": {"this_property": ["Drawing of randomly displaced supercells: 5 s on 4 vCPUs (AMD EPYC).", "r²SCAN+U single point, 24 runs (spin-polarised): from 33 s (216 atoms, 1 k-point) to 3.2 min (360 atoms, 2 k-points) on 16 vCPUs (AMD EPYC), summing to 36 min.", "PBEsol+U single point, 2 runs (72 atoms, spin-polarised): 19 s (12 k-points) and 42 s (54 k-points) on 16 vCPUs (AMD EPYC).", "PBEsol+U relaxation (72 atoms, 12 k-points, spin-polarised, 6 steps): 37 s on 16 vCPUs (AMD EPYC).", "PBEsol+U single point with band energies, 2 runs (72 atoms, 54 k-points, spin-polarised): 50 s (bands at 12 k-points) and 93 s (bands at 41 k-points) on 16 vCPUs (AMD EPYC).", "PBEsol+U DFPT permittivity and Born charges with their ground state (72 atoms, 24 k-points, 96-point k-mesh for the field's response in a reduced basis, spin-polarised): 17 min on 32 vCPUs (AMD EPYC).", "phono3py and FourPhonon, phonon Boltzmann transport with three-phonon scattering and randomly sampled four-phonon processes, after a fit of force constants to given forces (36 atoms, 126 three-phonon q-points): 7.7 min on 16 vCPUs (AMD EPYC).", "Together these used 22 vCPU-hours."]}}